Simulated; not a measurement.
{"formula": "C17H14BrFO2S", "space_group": "P-1", "property": "relaxed structure and formation energy", "method": {"name": "r²SCAN+rVV10", "program": "dft", "known_error": "On molecular and organic crystals with hydrogen in our tests, none with a Hubbard U, it put 14 formation energies 0.1 eV per atom below their measured enthalpies, and made volumes 5% too small, on average. Its competing phases and elements may have used any of our builds. Put on one zero, their energies agreed within 0.13 meV per atom in nine of ten, but about one magnetic run in fifty ended in another state."}, "notes": ["The hull is built from a list of measured and predicted phases of these elements, in the same method. Most of those were relaxed by a learned potential and then loosely by DFT, which in a few left the potential's cell as it was.", "The formation energy leaves out zero-point energy, which matters with so much hydrogen.", "The cohesive energy is relative to free atoms, and not to free molecules.", "An organic compound can lie far above the hull and still keep, since its bonds change only over high barriers.", "The groups are judged by their atoms' distances, and leave out bonds to metals.", "A label such as C1 counts that element's sites, in the structure's order.", "The formation energy is relative to graphite, H₂ molecules, O₂ molecules, orthorhombic S₈, solid Br₂ and F₂ molecules.", "Our list of phases has no other structure of this formula, so none was compared.", "In a crystal of molecules, the gap in r²SCAN+rVV10 was typically 35 to 45% narrower than by G₀W₀ in our tests."], "values": {"formation_energy_eV_per_atom": -0.144, "energy_above_hull_meV_per_atom": 232, "cohesive_energy_eV_per_atom": 5.0, "band_gap_eV": 3.5, "gap_is_direct": false, "least_direct_gap_eV": 3.58, "density_g_per_cm3": 1.76, "volume_Å3_per_atom": 10.0, "magnetic_order": "none", "covalent_groups_of_non_metals_per_formula_unit": {"C17H14BrFO2S": 1}, "dimensions_of_bonding": 0, "is_polar": false, "nearest_neighbours_Å": {"C–H": 1.08, "C–F": 1.36, "C–O": 1.36, "C–C": 1.37, "O–S": 1.5, "C–Br": 1.91}, "neighbours": {"C1": "1 F at 1.36 Å and 2 C at 1.38 Å", "C2, C3, C5, C7 and C10": "1 H at 1.08 Å and 2 C at 1.38 to 1.39 Å (C–C–C 117 to 120°)", "C4, C14 and C17": "3 H at 1.09 to 1.10 Å and 1 C at 1.47 to 1.50 Å", "C6, C12 and C13": "3 C at 1.39 to 1.50 Å", "C8": "2 C at 1.39 and 1.41 Å (125° apart) and 1 Br at 1.91 Å", "C9 and C16": "2 C at 1.37 to 1.45 Å (107 to 121° apart) and 1 S at 1.75 to 1.80 Å", "C11 and C15": "1 O at 1.36 to 1.37 Å and 2 C at 1.37 to 1.47 Å", "H1, H2, H3, H4, H5, H6, H7, H8, H9, H10, H11, H12, H13 and H14": "1 C at 1.08 to 1.10 Å", "O1": "2 C at 1.36 and 1.37 Å (107° apart)", "O2": "1 S at 1.50 Å", "S": "1 O at 1.50 Å and 2 C at 1.75 and 1.80 Å", "Br": "1 C at 1.91 Å", "F": "1 C at 1.36 Å"}, "lowest_mixture_of_other_formulas": [{"formula": "C", "share_of_atoms": 0.417}, {"formula": "CH4", "space_group": "I-43m", "share_of_atoms": 0.278, "formation_energy_eV_per_atom": -0.258, "structure_is_from": "the Materials Project"}, {"formula": "(H3O)Br", "space_group": "R3m", "share_of_atoms": 0.139, "formation_energy_eV_per_atom": -0.827, "structure_is_from": "the Materials Project"}, {"formula": "(H3O)F", "space_group": "Pnma", "share_of_atoms": 0.139, "formation_energy_eV_per_atom": -1.363, "structure_is_from": "the Materials Project"}, {"formula": "S", "share_of_atoms": 0.028}], "energy_above_that_mixture_meV_per_atom": 232}, "structure": {"cell": {"a": 7.416, "b": 8.271, "c": 12.86, "alpha": 72.12, "beta": 84.38, "gamma": 73.58}, "sites": [["C", "2i", 0.0592, 0.2844, 0.44], ["C", "2i", 0.0671, 0.413, 0.6537], ["C", "2i", 0.089, 0.446, 0.3823], ["C", "2i", 0.111, 0.0652, 0.2202], ["C", "2i", 0.1176, 0.7434, 0.5376], ["C", "2i", 0.1841, 0.0909, 0.1052], ["C", "2i", 0.211, 0.9575, 0.0558], ["C", "2i", 0.2281, 0.2484, 0.0443], ["C", "2i", 0.2469, 0.4373, 0.6328], ["C", "2i", 0.2727, 0.6014, 0.575], ["C", "2i", 0.276, 0.9911, 0.9492], ["C", "2i", 0.2984, 0.2829, 0.9375], ["C", "2i", 0.3189, 0.148, 0.8891], ["C", "2i", 0.3489, 0.4502, 0.8784], ["C", "2i", 0.372, 0.9575, 0.7879], ["C", "2i", 0.3812, 0.1225, 0.7835], ["C", "2i", 0.4113, 0.8592, 0.7065], ["H", "2i", 0.0192, 0.8335, 0.7763], ["H", "2i", 0.0475, 0.2845, 0.6979], ["H", "2i", 0.0868, 0.9351, 0.2538], ["H", "2i", 0.1343, 0.8718, 0.4908], ["H", "2i", 0.1824, 0.8326, 0.0998], ["H", "2i", 0.2108, 0.0769, 0.273], ["H", "2i", 0.2295, 0.4637, 0.3672], ["H", "2i", 0.223, 0.5551, 0.8451], ["H", "2i", 0.2809, 0.8465, 0.6811], ["H", "2i", 0.4136, 0.6181, 0.5599], ["H", "2i", 0.4119, 0.4955, 0.9334], ["H", "2i", 0.4475, 0.4328, 0.8116], ["H", "2i", 0.4796, 0.9275, 0.6343], ["H", "2i", 0.499, 0.2734, 0.2587], ["O", "2i", 0.3081, 0.8761, 0.8875], ["O", "2i", 0.3929, 0.6704, 0.316], ["S", "2i", 0.4558, 0.2565, 0.6628], ["Br", "2i", 0.1847, 0.4306, 0.1134], ["F", "2i", 0.2107, 0.147, 0.478]], "relaxed_in": "r²SCAN+rVV10", "before_relaxation": {"source": "a measured one from the Crystallography Open Database", "space_group": "P-1", "cell": {"a": 7.612, "b": 8.355, "c": 13.068, "alpha": 71.55, "beta": 84.21, "gamma": 74.85}, "sites": [["C", "2i", 0.0525, 0.293, 0.4348], ["C", "2i", 0.0734, 0.4108, 0.6551], ["C", "2i", 0.0791, 0.4548, 0.3796], ["C", "2i", 0.1144, 0.0493, 0.2178], ["C", "2i", 0.1159, 0.7419, 0.543], ["C", "2i", 0.1871, 0.0839, 0.1032], ["C", "2i", 0.2165, 0.9558, 0.0529], ["C", "2i", 0.2266, 0.2438, 0.0446], ["C", "2i", 0.2454, 0.4425, 0.6342], ["C", "2i", 0.2673, 0.6072, 0.578], ["C", "2i", 0.2801, 0.9951, 0.9481], ["C", "2i", 0.2943, 0.2847, 0.9392], ["C", "2i", 0.3185, 0.1538, 0.8895], ["C", "2i", 0.3414, 0.4549, 0.8822], ["C", "2i", 0.3752, 0.9705, 0.7879], ["C", "2i", 0.3798, 0.1334, 0.7846], ["C", "2i", 0.4167, 0.8742, 0.7072], ["H", "2i", 0.0073, 0.8744, 0.7809], ["H", "2i", 0.0602, 0.297, 0.6932], ["H", "2i", 0.1073, 0.9276, 0.2465], ["H", "2i", 0.1282, 0.8559, 0.5044], ["H", "2i", 0.1936, 0.845, 0.0895], ["H", "2i", 0.1959, 0.072, 0.2621], ["H", "2i", 0.1981, 0.4739, 0.3657], ["H", "2i", 0.2298, 0.5449, 0.8573], ["H", "2i", 0.3041, 0.855, 0.6884], ["H", "2i", 0.3858, 0.6275, 0.5637], ["H", "2i", 0.4035, 0.4875, 0.9318], ["H", "2i", 0.4218, 0.4435, 0.82], ["H", "2i", 0.4711, 0.9421, 0.6423], ["H", "2i", 0.4976, 0.2382, 0.2624], ["O", "2i", 0.3145, 0.8832, 0.8863], ["O", "2i", 0.4073, 0.6502, 0.3153], ["S", "2i", 0.4501, 0.271, 0.6645], ["Br", "2i", 0.1828, 0.4182, 0.1158], ["F", "2i", 0.2018, 0.1603, 0.47]]}}, "measured": ["Measured at 173 K: a = 7.612 Å, b = 8.355 Å, c = 13.068 Å, α = 71.55°, β = 84.21° and γ = 74.85° (Choi et al., Acta Crystallographica E, 2011; COD 2229247). The relaxed volume is 5.4% smaller. In the measured cell, the relaxed fractional coordinates put every atom but H within 0.18 Å of its measured place, and every H within 0.36 Å. A measured place of H is often rough, above all where it was found with X-rays, which hardly see H and put it too near the atom that it is bonded to."], "notes_on_the_results": {"notes": ["DFT reaches this structure both by itself and after a learned potential has taken the relaxation's first steps. No distortion of lower symmetry was looked for, except any that an order of spins or orbitals brings, so the crystal may be unstable against one.", "Its volume ends 5% smaller than in the measured structure from which it began. The calculation leaves out thermal and zero-point expansion.", "The strongest bonds, judged by their lengths, form separate C₁₇H₁₄O₂SBrF groups, and the shortest contact between those is H–H at 2.20 Å. Between atoms other than H it is C–O at 3.20 Å.", "No moments survive from a start with parallel spins.", "The band gap is indirect, from the zone-boundary point k = (0.5, 0.5, 0.5) to the zone-boundary point k = (0.5, 0, 0.5). The least direct gap lies at the zone-boundary point k = (0.5, 0, 0.5). Here k is in the reciprocal axes of the conventional cell."]}, "run_times": {"relaxation_and_ground_state": ["The learned potential PET-MAD, first guess at the structure, which DFT may not use (72 atoms): 61 s on 4 vCPUs (AMD EPYC).", "r²SCAN+rVV10 single point, 2 runs (72 atoms, 18 k-points, spin-polarised): 21 to 30 s each on 16 vCPUs (Intel Xeon).", "r²SCAN+rVV10 relaxation, 4 runs (72 atoms): from 23 s (18 k-points, 2 steps) to 91 s (18 k-points, 16 steps) on 16 vCPUs (Intel Xeon), summing to 4.3 min.", "r²SCAN+rVV10 single point with band energies, 3 runs (72 atoms, 18 k-points): from 23 s (bands at 15 k-points) to 68 s (bands at 96 k-points) on 16 vCPUs (Intel Xeon), summing to 2.0 min.", "Together these used 2.0 vCPU-hours."]}}